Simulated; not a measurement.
{"formula": "Zr2Fe2GeSiC", "space_group": "Cm", "property": "Bader charges", "method": {"name": "r²SCAN, with Bader's analysis of the density", "program": "our DFT code", "known_error": "In our tests on over 100 crystals, our DFT code's and VASP's mean charges of an element differed by 0.01 e in the median, and by about 0.3 e at most, in perchlorates, where our DFT code's match a calculation with all the electrons."}, "notes": ["Sites are numbered by element in the order of the structure's list, and are given only where an element's atoms differ by 0.05 e or more.", "A Bader charge is not an oxidation state: in a salt it's usually smaller, and in an alloy it also counts how the atoms share the space.", "Our own script averages the atoms' charges, and gives any maximum of the density on a bond between two like atoms of a non-metal or metalloid to those atoms.", "Electrons between the atoms, as in an electride, count as an atom's unless the density has a maximum there.", "The remaining notes are on the crystal's structure and ground state.", "r²SCAN puts the magnetic metals Cr, Fe and Co too low in energy beside many of their compounds, so one that has been made can seem unstable, most of all where that element is among its competing phases.", "r²SCAN can give a metal moments that are too large, or that the real one lacks, and can choose the wrong order."], "values": {"mean_charges_e": {"Zr": 1.66, "Fe": 0.17, "Ge": -1.11, "Si": -0.87, "C": -1.69}, "charges_of_unlike_sites_e": {"Fe1": 0.12, "Fe2": 0.22}, "mean_basin_volumes_Å3": {"Zr": 13.7, "Fe": 11.8, "Ge": 19.3, "Si": 17.8, "C": 12.4}}, "structure": {"cell": {"a": 10.226, "b": 3.608, "c": 6.588, "beta": 124.24}, "sites": [["Zr", "2a", 0, 0, 0], ["Zr", "2a", 0.1288, 0, 0.5736], ["Fe", "2a", 0.3554, 0, 0.1907], ["Fe", "2a", 0.7672, 0, 0.3627], ["Ge", "2a", 0.4239, 0, 0.6225], ["Si", "2a", 0.7074, 0, 0.9509], ["C", "2a", 0.5632, 0, 0.2849]], "relaxed_in": "r²SCAN", "starting_structure": "a calculated one from the Open Quantum Materials Database"}, "ground_state": {"method": "r²SCAN", "program": "our DFT code", "energy_above_hull_meV_per_atom": 65, "magnetic_order": "antiferromagnetic"}, "run_times": {"this_property": ["Our DFT code, r²SCAN single point with Bader charges (14 atoms, 420 k-points, spin-polarised): 59 s on 16 vCPUs (AMD EPYC)."]}}